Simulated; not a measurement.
{"formula": "FeON", "space_group": "I4/mmm", "property": "infrared spectrum", "method": {"name": "r²SCAN, from the harmonic vibrations at Γ and the Born charges, with those charges from Berry phases, and with the electronic permittivity in PBEsol+U (U = 3.5 eV on Fe)", "program": "dft", "known_error": "In our tests of r²SCAN on 200 measured infrared and Raman lines of 41 crystals, half of the frequencies were within 1.6% and nine in ten within 7%, soft ones worst, but no intensity was compared with a measurement; none of those tests was on a magnet."}, "notes": ["By symmetry, the optical modes are 3A1g + 3Eg, seen in Raman spectra alone; and 2A2u + 2Eu, seen in infrared spectra alone.", "Only a few kinds of bond are examined in naming a mode's motion, so it may also stretch others.", "The magnetic order has less symmetry than the atoms, and the modes are averaged over its domains, so any splitting that it causes is left out.", "The lines are at their harmonic, transverse frequencies. Stability away from Γ wasn't calculated. Intensities are areas, averaged over directions and for a mole of the formula as it's written. A relative one has the largest as 100, and is null where symmetry forbids the line. Brackets give the direction of the field that is absorbed. Only the main shares of the kinetic energy are given.", "The remaining notes are on the crystal's structure and ground state.", "r²SCAN can choose the wrong magnetic order, or give one to a crystal that really has none."], "caution": "Some of these results are doubtful; see the notes after them.", "structure": {"cell": {"a": 2.929, "c": 14.755}, "sites": [["Fe", "4e", 0, 0, 0.1663], ["O", "4e", 0, 0, 0.3119], ["N", "4e", 0, 0, 0.0387]], "relaxed_in": "r²SCAN", "starting_structure": "a calculated one from the Alexandria database"}, "values": {"infrared_active_lines": 4, "strongest_line_cm-1": 288, "its_intensity_km_per_mol": 1813, "total_intensity_km_per_mol": 3494, "highest_polar_longitudinal_frequency_cm-1": 563, "lines": [{"frequency_cm-1": 121, "symmetry": "Eg", "relative_intensity": null, "raman_active": true, "kinetic_energy": "Fe 95%"}, {"frequency_cm-1": 170, "symmetry": "Eu (⊥ c)", "relative_intensity": 12, "raman_active": false, "kinetic_energy": "N 77%, Fe 23%", "motion": "shifts N₂ groups"}, {"frequency_cm-1": 285, "symmetry": "Eu (⊥ c)", "relative_intensity": 73, "raman_active": false, "kinetic_energy": "O 81%"}, {"frequency_cm-1": 288, "symmetry": "A2u (∥ c)", "relative_intensity": 100, "raman_active": false, "kinetic_energy": "O 72%, Fe 27%"}, {"frequency_cm-1": 298, "symmetry": "A1g", "relative_intensity": null, "raman_active": true, "kinetic_energy": "Fe 98%"}, {"frequency_cm-1": 311, "symmetry": "Eg", "relative_intensity": null, "raman_active": true, "kinetic_energy": "N 75%, O 20%", "motion": "turns N₂ groups"}, {"frequency_cm-1": 391, "symmetry": "Eg", "relative_intensity": null, "raman_active": true, "kinetic_energy": "O 76%, N 23%"}, {"frequency_cm-1": 429, "symmetry": "A1g", "relative_intensity": null, "raman_active": true, "kinetic_energy": "O 98%"}, {"frequency_cm-1": 522, "symmetry": "A2u (∥ c)", "relative_intensity": 7, "raman_active": false, "kinetic_energy": "N 82%", "motion": "shifts N₂ groups"}, {"frequency_cm-1": 2040, "symmetry": "A1g", "relative_intensity": null, "raman_active": true, "kinetic_energy": "N 100%", "motion": "stretches N–N"}]}, "ground_state": {"method": "r²SCAN", "program": "dft", "energy_above_hull_meV_per_atom": 151, "magnetic_order": "antiferromagnetic"}, "notes_on_the_results": {"notes": ["Those differ slightly, which adds to the error of any difference between the runs, and can by itself fail a check.", "HSE06 gave no electronic permittivity. The electrons, or their response, did not reach self-consistency. So PBEsol stood in for HSE06, with a U of 3.5 eV on Fe. In our tests PBEsol+U's value was 8 to 34% above HSE06's in seven magnets, and 81% in one with a narrow gap, so it doesn't compare well with another crystal's in HSE06.", "The Born charges, as means over directions and each element's atoms, are 4.26 for Fe, −3.43 for O and −0.84 for N. A line's dipole needn't follow from the mean Born charges, since their principal values run from 3.37 to 6.06 for Fe and from −1.88 to −0.32 for N.", "The remaining notes are on the crystal's structure and ground state.", "The crystal's relaxation began in space group Fmmm with 6 atoms in the primitive cell, and ended within 0.03 Å of the higher symmetry of space group I4/mmm.", "In its magnetic order, a distortion strains the crystal by up to 0.5% and shifts atoms by up to 0.01 Å, which is averaged out in the structure that is given.", "Without a U, the gap in r²SCAN of a compound with moments on an open d shell can be several times too narrow."]}, "run_times": {"this_property": ["r²SCAN finite-difference Γ-point phonons with their ground state (12 atoms, 336 k-points, spin-polarised): 9.5 min on 16 vCPUs (Intel Xeon).", "r²SCAN single point with Berry-phase polarisation, 19 runs (12 atoms, 455 k-points, spin-polarised): 9 to 65 s each on 16 vCPUs, summing to 13 min.", "HSE06 single point (12 atoms, 72 k-points, spin-polarised): 46 s on 16 vCPUs (Intel Xeon).", "HSE06 DFPT permittivity and Born charges with their ground state, stopped by an error, 2 runs (12 atoms, 72 k-points, spin-polarised): 6.0 to 6.6 min each on 32 vCPUs (Intel Xeon).", "PBEsol+U single point, 5 runs (12 atoms, 84 k-points, spin-polarised): 12 to 40 s each on 4 vCPUs (Intel Xeon), summing to 2.1 min.", "PBEsol+U single point (12 atoms, 336 k-points, spin-polarised): 22 s on 16 vCPUs (Intel Xeon).", "PBEsol+U search for the lowest filling of the orbitals (12 atoms, 20 k-points, spin-polarised, light settings): 37 s on 4 vCPUs (Intel Xeon).", "PBEsol+U single point (12 atoms, 84 k-points, spin-polarised): 80 s on 4 vCPUs (Intel Xeon).", "PBEsol+U single point (12 atoms, 84 k-points, spin-polarised): 1.9 min on 16 vCPUs (Intel Xeon).", "PBEsol+U single point with band energies, 3 runs (12 atoms, 336 k-points, spin-polarised): from 26 s (bands at 98 k-points) to 39 s (bands at 467 k-points) on 16 vCPUs (Intel Xeon), summing to 97 s.", "PBEsol+U DFPT permittivity and Born charges with their ground state (12 atoms, 216 k-points, 864-point k-mesh for the field's response in a reduced basis, 1,440-point k-mesh for the sum of the electric susceptibility, spin-polarised): 9.6 min on 32 vCPUs (Intel Xeon).", "Together these used 19 vCPU-hours."]}}